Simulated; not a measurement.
{"material": "amorphous Ta₈₅W₁₅ oxide", "family": "optical oxide films and glasses", "design": {"base": "Ta", "second": "W", "second_percent": 15, "third": null, "third_percent": 0, "fourth": null, "fourth_percent": 0}, "nominal_atomic_percent": {"O": 72.03, "Ta": 23.78, "W": 4.2}, "method": "One cell of this glass, which learned potentials quenched from the melt and DFT then relaxed. One cell's values scatter about the glass's. Springs kept the hot anions from pairing. So fast a quench leaves more disorder than a real glass has, and the composition may really crystallise or unmix. VASP then calculated the cells in r²SCAN+rVV10 at one k-point, without spin. A learned potential proposes how the ions follow a strain or a field, and directions in which it slides are pinned. That can leave one cell's modulus a fifth too high. The moduli are Voigt's averages, an upper bound. Neighbours are counted within 1.32 times the cation's usual distance to its three nearest anions, and their means are over the cations. The mean bond length averages each kind of bond's median. The formation energy is from the elements' crystals and molecules, with no correction. The electrons' responses are plain r²SCAN's. The spectrum is of independent electrons on a finer mesh, with the empty bands raised by HSE06's shift. Tauc's line is fitted where α is 30,000 to 200,000 per cm, and no gap is given where it ends well below the cells' lowest transitions. The index is at 633 nm, from ε∞ in a finite field, with that spectrum's dispersion.", "check_against_measurements": {"summary": "Against measurements on dense films and bulk glasses of oxides and oxynitrides, this method's mean error, and its root-mean-square error in a change, were: density 1% low and 5% (45 cases); Young's modulus 18% low and 21% (29 cases); index 1% high and 3% (34 cases); dielectric constant κ 3% low and 37% (76 cases); Tauc gap 13% low and 23% (31 cases, and 1 with no value). Over amorphous materials of all sorts, they were 1% high and 2% for 50 bond lengths, and 1% high and 13% for 53 coordination numbers. No formation energy or thermal conductivity was compared.", "properties": {"density": {"bar": "met", "least_change_taken_as_resolved": "12%"}, "Young's modulus": {"bar": "missed, with an error in a change of 21% (23% among films), against a bar of 11% and 64% for predicting no change", "least_change_taken_as_resolved": "26%"}, "refractive index": {"bar": "missed, with an error in a change of 4.1% among films, against a bar of 3.5% and 19% for predicting no change", "least_change_taken_as_resolved": "7%"}, "dielectric constant κ": {"bar": "missed, with an error in a change of 37% (45% among films), against a bar of 15% and 90% for predicting no change", "least_change_taken_as_resolved": "57%"}, "Tauc gap": {"bar": "missed, with an error in a change of 23%, against a bar of 9% and 39% for predicting no change", "least_change_taken_as_resolved": "26%"}, "mean bond length": {"bar": "missed, with an error in a change of 2.7% among films, against a bar of 2% and 22% for predicting no change", "least_change_taken_as_resolved": "4%"}, "mean coordination number": {"bar": "missed, with an error in a change of 13% (15% among films), against a bar of 10% and 69% for predicting no change", "least_change_taken_as_resolved": "17%"}}}, "atoms_in_the_cell": {"O": 72, "Ta": 24, "W": 4}, "density_g_per_cm3": 6.95, "youngs_modulus_gpa": 88.106, "mean_coordination": 5.536, "mean_bond_length_angstrom": 1.936, "formation_energy_ev_per_atom": -2.899, "static_dielectric_constant": 19.336, "refractive_index": 2.075, "tauc_gap_ev": 4.149, "bulk_modulus_gpa": 60.212, "shear_modulus_gpa": 35.071, "electronic_dielectric_constant": 4.107, "hse06_gap_between_levels_at_gamma_ev": 4.369, "failures": [], "structure_from_the_learned_potential": {"cubic_cell_side_angstrom": 11.636, "positions_angstrom": {"O": [[10.752, 2.897, 10.862], [0.004, 5.515, 8.512], [1.714, 4.739, 5.211], [5.153, 3.418, 8.402], [6.344, 7.456, 11.52], [6.836, 5.711, 5.061], [7.089, 2.872, 2.697], [4.317, 1.122, 10.114], [6.77, 3.069, 10.505], [4.051, 9.008, 5.185], [9.576, 0.947, 9.342], [6.978, 11.37, 6.192], [8.764, 10.21, 8.086], [11.347, 5.398, 11.014], [6.855, 9.685, 1.671], [7.729, 7.358, 2.796], [6.495, 0.22, 8.815], [4.192, 0.291, 5.176], [5.042, 7.393, 7.174], [11.161, 8.27, 7.281], [2.367, 8.705, 7.419], [11.277, 9.937, 5.216], [6.64, 8.591, 5.208], [3.188, 2.699, 5.539], [3.525, 0.964, 7.769], [11.227, 5.517, 5.961], [2.173, 3.452, 8.05], [2.026, 10.851, 5.844], [6.807, 5.371, 7.771], [1.519, 7.737, 5.245], [1.101, 5.829, 2.877], [10.583, 10.796, 11.097], [1.677, 1.125, 3.908], [0.967, 1.428, 6.639], [3.432, 11.597, 2.277], [3.063, 3.328, 10.608], [8.364, 7.472, 7.082], [3.28, 4.114, 2.732], [0.609, 10.506, 2.8], [1.698, 11.032, 0.3], [7.734, 4.569, 0.831], [9.205, 7.251, 0.507], [8.789, 4.556, 9.36], [4.785, 10.318, 7.378], [2.841, 10.471, 9.545], [11.436, 1.038, 1.178], [8.568, 1.638, 0.402], [4.791, 10.013, 0.492], [2.267, 2.159, 1.272], [9.79, 0.734, 6.845], [5.902, 10.554, 3.642], [9.698, 7.93, 9.767], [0.333, 10.777, 8.071], [8.541, 4.959, 3.438], [0.44, 0.869, 9.847], [5.384, 3.754, 4.572], [5.643, 9.669, 9.864], [7.737, 2.337, 7.806], [4.985, 3.456, 0.845], [6.011, 0.983, 1.142], [0.338, 8.971, 10.337], [2.184, 5.149, 0.605], [0.138, 7.756, 0.839], [8.064, 2.982, 5.33], [8.228, 9.514, 11.097], [10.446, 5.303, 1.826], [3.897, 6.131, 4.975], [11.12, 3.052, 8.191], [10.855, 7.628, 3.733], [8.908, 9.87, 3.973], [2.437, 6.091, 7.318], [10.009, 9.502, 1.66]], "Ta": [[3.635, 2.493, 8.887], [4.609, 11.164, 9.078], [1.079, 10.661, 10.178], [0.461, 6.364, 4.558], [6.955, 2.701, 0.751], [10.612, 4.334, 9.628], [1.149, 4.814, 7.193], [0.867, 9.578, 6.67], [6.696, 6.769, 6.519], [7.342, 9.03, 3.476], [3.556, 4.319, 4.512], [10.277, 8.832, 11.5], [8.669, 5.932, 1.706], [10.747, 9.475, 3.432], [0.422, 5.966, 1.042], [5.164, 11.149, 1.891], [9.525, 8.527, 8.07], [1.413, 0.338, 1.907], [11.158, 1.146, 8.016], [10.214, 1.108, 11.217], [3.383, 7.562, 6.25], [5.261, 10.462, 5.584], [7.96, 0.336, 7.66], [7.082, 3.724, 8.766]], "W": [[3.181, 3.596, 0.772], [2.396, 1.014, 5.529], [6.504, 9.148, 11.418], [7.234, 3.937, 4.207]]}}, "structure_relaxed_by_dft": {"cubic_cell_side_angstrom": 11.418, "positions_angstrom": {"O": [[10.605, 2.772, 10.729], [0.023, 5.59, 8.685], [1.312, 4.65, 5.116], [5.075, 3.338, 8.121], [6.408, 6.855, 11.275], [6.416, 5.679, 5.063], [6.905, 2.707, 2.745], [4.239, 0.98, 9.605], [6.602, 3.068, 10.417], [3.974, 9.012, 5.068], [9.449, 0.941, 9.127], [6.899, 11.225, 6.178], [8.743, 9.968, 8.003], [11.049, 5.143, 11.323], [6.126, 8.957, 1.646], [7.635, 7.05, 2.839], [6.605, 0.013, 8.958], [4.168, 0.473, 4.985], [4.812, 7.341, 7.111], [11.043, 8.186, 7.243], [2.296, 8.785, 7.218], [10.713, 9.962, 5.167], [6.506, 8.486, 5.22], [3.115, 2.941, 5.109], [3.123, 1.235, 7.181], [10.816, 5.702, 5.983], [2.105, 3.564, 7.827], [1.864, 10.824, 5.479], [6.65, 5.396, 7.814], [1.235, 7.761, 5.091], [1.676, 5.955, 3.033], [10.443, 10.457, 10.66], [1.781, 1.221, 3.583], [0.797, 1.656, 6.259], [3.41, 10.905, 2.149], [2.981, 3.275, 10.253], [8.279, 7.307, 6.884], [2.521, 3.633, 2.432], [0.739, 10.207, 2.882], [1.611, 10.596, 0.235], [8.044, 4.304, 1.033], [9.372, 6.965, 0.826], [8.611, 4.527, 9.346], [4.727, 10.339, 7.34], [2.931, 10.114, 9.37], [11.27, 0.902, 1.198], [8.472, 1.448, 0.431], [5.069, 10.093, 11.262], [2.581, 1.693, 0.876], [9.647, 0.797, 6.668], [5.889, 10.428, 3.516], [9.478, 7.56, 9.72], [0.395, 10.72, 7.823], [8.319, 4.672, 3.703], [0.522, 0.869, 9.666], [4.895, 4.275, 3.562], [5.903, 8.833, 9.371], [7.659, 2.305, 7.757], [4.932, 3.432, 0.907], [5.906, 0.945, 1.154], [0.42, 8.614, 10.01], [2.368, 5.147, 0.482], [0.473, 7.628, 0.886], [6.636, 2.948, 5.484], [8.155, 9.115, 11.139], [10.724, 5.34, 2.616], [3.588, 6.167, 4.811], [10.914, 3.18, 8.097], [10.397, 7.597, 3.665], [8.551, 9.786, 3.609], [2.205, 6.159, 7.136], [10.002, 9.472, 1.51]], "Ta": [[3.528, 2.445, 8.557], [4.812, 10.61, 9.218], [1.126, 10.347, 9.856], [0.216, 6.26, 4.408], [6.993, 2.59, 0.822], [10.411, 4.33, 9.68], [0.927, 4.867, 7.158], [0.778, 9.508, 6.335], [6.495, 6.738, 6.523], [7.072, 8.739, 3.435], [2.993, 4.521, 4.031], [10.29, 8.503, 11.303], [8.824, 5.68, 2.066], [10.477, 9.427, 3.353], [0.766, 5.859, 1.227], [5.151, 10.779, 1.7], [9.402, 8.256, 8.014], [1.509, 0.212, 1.866], [11.03, 1.234, 7.821], [10.152, 0.96, 11.01], [3.221, 7.554, 6.093], [5.189, 10.446, 5.504], [7.951, 0.333, 7.656], [6.927, 3.692, 8.675]], "W": [[3.183, 3.377, 0.657], [2.368, 1.21, 5.354], [6.478, 8.561, 11.097], [6.63, 3.95, 4.112]]}}, "run_times": ["melt and quench on the learned potential PET-MAD-S 1.6, 6 runs (100 to 104 atoms): 4,443 to 10,990 s each on 4 vCPUs (AMD EPYC, Intel Xeon).", "r²SCAN+rVV10 relaxation in VASP, 6 runs (100 to 104 atoms): 569 to 2,565 s each on 16 vCPUs (Intel Xeon).", "r²SCAN response to a field in VASP, 4 runs (100 to 104 atoms): 1,861 to 3,701 s each on 16 vCPUs (AMD EPYC, Intel Xeon).", "r²SCAN response to a field in VASP (again, by damped steps, as the Born charges had missed their sum rule), 3 runs (100 to 104 atoms): 2,535 to 6,365 s each on 16 vCPUs (AMD EPYC).", "r²SCAN+rVV10 force constants in VASP, 4 runs (100 to 104 atoms): 573 to 990 s each on 16 vCPUs (AMD EPYC, Intel Xeon).", "r²SCAN+rVV10 elastic constants in VASP, 6 runs (100 to 104 atoms): 795 to 1,537 s each on 16 vCPUs (AMD EPYC, Intel Xeon).", "HSE06 levels in VASP, 4 runs (100 to 104 atoms): 262 to 380 s each on 16 vCPUs (AMD EPYC, Intel Xeon).", "r²SCAN optical spectrum in VASP, 4 runs (100 to 104 atoms): 622 to 980 s each on 16 vCPUs (AMD EPYC, Intel Xeon)."]}